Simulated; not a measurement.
{"step": "CO2* → CO* + O*", "face": "W(110)", "about": "Part of a network of reactions for the thermal atomic layer deposition of W on itself. The slab was cut from the crystal at rev-vdW-DF2's lattice (a = 3.172 Å), and is 6.7 Å thick, with its lowest 50% of atoms held. In rev-vdW-DF2's tests of this slab with Cl, CO and an adatom, a finer k-mesh than the energies' moved an energy of adsorption by up to 0.04 eV (2.1%), a wider cell (where the site was the same) by 0.010 eV (0.5%), and more held layers by 0.02 eV (0.8%), where the percentages are of those energies' mean size.", "method": "Plane-wave PAW DFT in our DFT code. rev-vdW-DF2 made the structures and vibrations, from starts that learned potentials proposed, and r²SCAN+rVV10, optB88-vdW and RPBE are single points on those structures. optB88-vdW is close kin to rev-vdW-DF2, so their agreement shows little, and RPBE has no dispersion, so it binds large fragments too weakly. A star marks what is adsorbed. Each fragment is alone in its cell on a clean face, where a film that grows is crowded and rough. Energies are electronic, with no zero-point energy unless they say so. The slab is W64, with its lowest 32 atoms held, in a cell of 1.14 nm² by 22.5 Å, with a dipole correction. Its k-mesh is 3×3 for structures and 3×3 for energies, which are extrapolated from a Gaussian smearing of 0.2 eV. Each energy had a search for lower electronic states. rev-vdW-DF2's also tested for a magnet, and the other methods have spin only where it found one. Wavenumbers are with the slab held still, so by the reduced mass the stretch of a bond to one of its atoms is too low, by up to about half where that atom is much the lighter. Reactants and products are each at their lowest found, and apart, from runs that aren't among those timed here. Free molecules and solids were relaxed in rev-vdW-DF2 too, in cells and meshes of their own, and each method has one cutoff for them and the slab. Atoms count as bonded within 1.22 times the sum of their covalent radii plus 0.1 Å, and hollows of different stacking aren't told apart.", "search": "The learned potential PET-MAD began 18 scans and 40 guesses with the bonds half made, and refined the lowest, which it also tried at 24 other places. Another learned potential climbed from 32 copies of the lowest tops. DFT tried 2 of the lowest paths, and a lower one may exist. Moves between sites and conformers are taken to be faster than the step. One calculator jumped between all these structures, which is the likely cause of any warning on its trajectory's energy.", "known_errors": ["Against 15 barriers of small molecules on Ru, Rh, Ir and NiAl, derived from measurements (three are those of functionals that match molecular beams, one of them RPBE), the mean absolute error was 0.41 eV (46% of the mean size) in rev-vdW-DF2, 0.50 (55%) in r²SCAN+rVV10, 0.35 (39%) in optB88-vdW and 0.16 (18%) in RPBE. On average rev-vdW-DF2 put the 7 from the gas 0.56 eV (77%) too low, the 5 splittings on the surface 0.29 eV (31%) too low and the 3 recombinations 0.28 eV (22%) too high. In rev-vdW-DF2, 29 differences between them of over 0.2 eV (0.87 on average) were 58% off, and 86% had the right sign. So rev-vdW-DF2 missed our pass mark (0.2 eV and 25%, with differences under 50% off and 85% right in sign). RPBE met it. Trends between faces are barely tested. No measured case had a halogen, a precursor or a large ligand, or was on Mo or a silicide.", "A random 162 steps were searched again on PET-MAD alone, about three times as hard and from another seed. In rev-vdW-DF2 its top was over 0.1 eV lower (about 14% of a typical barrier) in 24, and that much higher in 11. Only 10 of the lower ones were converged saddles that lead to the products, and those were at most 0.5 eV lower.", "As a test of the program alone, VASP made r²SCAN+rVV10 single points on the same structures for 1099 steps of smaller fragments without spin. Its barriers differed from our DFT code's by a mean 0.004 eV (0.6% of their mean size), and by at most 0.03."], "outcome": "The top is a saddle that was converged on DFT's forces, with a negative curvature along its mode. DFT relaxations from its two sides gave the structures before and after it. Those could stop at 0.05 eV/Å, so either may be a shelf and no true minimum.", "top_above_the_reactants_eV": {"rev-vdW-DF2": 0.17, "r²SCAN+rVV10": 0.18, "optB88-vdW": 0.15, "RPBE": 0.16, "range": "0.03 eV, 18% of their mean size (0.03 eV without RPBE)"}, "top_above_the_free_molecule_eV": {"rev-vdW-DF2": -1.45, "r²SCAN+rVV10": -1.71, "optB88-vdW": -1.43, "RPBE": -0.55, "range": "1.16 eV, 90% of their mean size (0.28 eV without RPBE)", "signs": "agree"}, "reaction_energy_eV": {"rev-vdW-DF2": -1.52, "r²SCAN+rVV10": -1.7, "optB88-vdW": -1.53, "RPBE": -1.56, "range": "0.18 eV, 11% of their mean size (0.18 eV without RPBE)", "signs": "agree"}, "rates": {"about": "By transition-state theory, at kT/h over the highest in free energy of the top and the two sides, with no tunnelling, diffusion or count of equivalent paths. Where two fragments meet, a constant is per site, and is to be multiplied by both coverages. The adsorbate's atoms vibrate harmonically on a rigid slab, with imaginary modes and those under 50 cm⁻¹ raised to that, which understates the entropy of what is loosely bound.", "°C": [200, 300, 400], "forward": {"rev-vdW-DF2_zero_point_change_to_the_top_eV": -0.04, "rev-vdW-DF2_prefactor_over_the_top_at_300_°C_per_s": "1.3e+13", "log10_rate_constant_per_s": {"rev-vdW-DF2": [11.7, 12.0, 12.2], "r²SCAN+rVV10": [11.5, 11.9, 12.1], "optB88-vdW": [11.9, 12.2, 12.3], "RPBE": [11.8, 12.1, 12.3], "range": [0.4, 0.3, 0.2], "range_without_RPBE": [0.4, 0.3, 0.2]}}, "backward": {"rev-vdW-DF2_zero_point_change_to_the_top_eV": -0.01, "rev-vdW-DF2_prefactor_over_the_top_at_300_°C_per_s": "4.1e+12", "log10_rate_constant_per_s": {"rev-vdW-DF2": [-5.3, -2.2, 0.0], "r²SCAN+rVV10": [-7.4, -3.9, -1.4], "optB88-vdW": [-5.2, -2.1, 0.1], "RPBE": [-5.5, -2.4, -0.1], "range": [2.2, 1.8, 1.5], "range_without_RPBE": [2.2, 1.8, 1.5]}}, "from_the_gas": {"about": "Of an ideal gas that is trapped at every collision, and then either leaves or takes this step, on 15 sites a nm².", "collisions_per_site_and_s_at_10_Pa": [12000.0, 11000.0, 10000.0], "log10_chance_per_collision": {"rev-vdW-DF2": [0.0, 0.0, 0.0], "r²SCAN+rVV10": [0.0, 0.0, 0.0], "optB88-vdW": [0.0, 0.0, 0.0], "RPBE": [0.0, 0.0, 0.0], "range": [0.0, 0.0, 0.0], "range_without_RPBE": [0.0, 0.0, 0.0]}}}, "in_rev-vdW-DF2": {"apart": {"CO2*": "O to 2 W; C to 3 W; O to 1 W", "CO*": "C to 2 W; O to 1 W", "O*": "O to 3 W"}, "along_the_path": {"before": {"eV_against_the_top_on_the_structures_mesh": -0.17, "parting_C2–O3_Å": 1.4, "bonded": "O to 1 W; C to 3 W; O to 2 W"}, "top": {"eV_against_the_top_on_the_structures_mesh": 0.0, "parting_C2–O3_Å": 1.69, "bonded": "O to 1 W; C to 2 W; O to 2 W"}, "after": {"eV_against_the_top_on_the_structures_mesh": -1.77, "parting_C2–O3_Å": 3.37, "bonded": "O to 1 W; C to 2 W; O to 3 W"}}, "at_the_top": {"bonds_to_the_slab_Å": {"O1–W(s)": [2.28], "C2–W(s)": [2.07, 2.31], "O3–W(s)": [2.04, 2.14]}, "own_bonds_Å": {"O1–C2": 1.24, "C2–O3": 1.69}, "bader_charge_e": -1.53, "bader_charges_e": {"O1": -1.12, "C2": 0.56, "O3": -0.96}, "work_function_eV": {"clean": 5.02, "with_it": 5.24}, "d_band_centre_of_the_bonded_atoms_when_clean_eV": 0.0, "largest_move_of_a_slab_atom_Å": 0.13, "wavenumbers_cm-1": "376i 155 203 235 348 421 458 623 1454", "structure_Å": "O1 0.00 0.00 2.26; C2 1.04 -0.16 1.60; O3 1.57 -1.77 1.53; W(s) -0.64 0.40 0.11; W(s) 2.21 0.47 0.01; W(s) 3.07 -2.23 0.07; W(s) 0.28 -2.29 0.03"}}, "notes": ["No barrier was sought between the gas and its adsorbed state."], "run_times": ["a search for a fragment's poses with the learned potential PET-MAD (67 atoms): 235 s on 16 vCPUs (AMD EPYC).", "a search for a step's saddles with the learned potential PET-MAD (67 atoms): 792 s on 16 vCPUs (Intel Xeon).", "rev-vdW-DF2 search for a saddle and its ends in our DFT code, with the learned potential PET-MAD choosing the steps (67 atoms): 1,024 s on 16 vCPUs (AMD EPYC).", "rev-vdW-DF2 relaxation of a slab in our DFT code (64 atoms): 78 s on 16 vCPUs (Intel Xeon).", "rev-vdW-DF2 single point on a slab in our DFT code, with a search for lower electronic states, 3 runs (64 to 67 atoms): 35 to 345 s each on 16 vCPUs (AMD EPYC, Intel Xeon).", "r²SCAN+rVV10 single point on a slab in our DFT code, with a search for lower electronic states, 2 runs (64 to 67 atoms): 196 to 197 s each on 16 vCPUs (Intel Xeon).", "optB88-vdW single point on a slab in our DFT code, with a search for lower electronic states, 2 runs (64 to 67 atoms): 72 to 75 s each on 16 vCPUs (AMD EPYC).", "RPBE single point on a slab in our DFT code, with a search for lower electronic states, 2 runs (64 to 67 atoms): 36 to 41 s each on 16 vCPUs (AMD EPYC).", "searches for saddles and their ends with a learned potential, and not DFT (67 atoms): 12 s on one shared H100.", "rev-vdW-DF2 force constants of an adsorbate by finite differences in our DFT code (67 atoms): 926 s on 16 vCPUs (AMD EPYC)."]}